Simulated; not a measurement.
{"formula": "Pd8Al2Sb", "space_group": "C2/m", "property": "plasma frequency and Fermi velocity", "method": {"name": "r²SCAN", "program": "The DFT code and BoltzTraP2 26.3.1", "known_error": "In our tests on 28 metals, its plasma frequencies missed the measured ones by 13% in the median and were mostly too high, most of all in the magnets Fe and FeSn, at 1.7 and 2.6 times the measured."}, "notes": ["BoltzTraP2 interpolated the bands from 2740 irreducible k-points. The sums over the Fermi surface are at 300 K, without spin–orbit coupling. The plasma frequency is Drude's, unscreened. All electrons are taken to have one mean free path λ, which isn't calculated. Correlations that make electrons heavier are left out."], "structure": {"cell": {"a": 14.101, "b": 4.077, "c": 6.2, "beta": 108.82}, "sites": [["Pd", "4i", 0.1006, 0, 0.4699], ["Pd", "4i", 0.1753, 0, 0.9394], ["Pd", "4i", 0.323, 0, 0.7406], ["Pd", "4i", 0.4658, 0, 0.2545], ["Al", "4i", 0.299, 0, 0.3272], ["Sb", "2a", 0, 0, 0]], "relaxed_in": "r²SCAN", "starting_structure": "a calculated one from the Alexandria database"}, "values": {"plasma_frequency_eV": 5.01, "rms_fermi_velocity_1e5_m_per_s": 6.28, "resistivity_times_mean_free_path_1e-16_ohm_m2": 13.1, "lowest_plasma_frequency_eV": 4.49, "highest_plasma_frequency_eV": 5.46, "resistivity_times_mean_free_path_along_best_axis_1e-16_ohm_m2": 12.1, "resistivity_times_mean_free_path_along_worst_axis_1e-16_ohm_m2": 15.5}, "ground_state": {"method": "r²SCAN", "program": "dft", "energy_above_hull_meV_per_atom": 27, "magnetic_order": "none"}, "notes_on_the_results": {"notes": ["The plasma frequency is 5.46 eV at 9° from c, 5.04 along b and 4.49 at 9° from the normal to the bc plane, with a root mean square of 5.01. On their own k-mesh, these sums have 0.37 states per eV and atom at the Fermi level.", "The resistivity times λ is 12.1 × 10⁻¹⁶ Ω m² along b, 12.3 at 2° from c and 15.5 at 2° from the normal to the bc plane, with a harmonic mean of 13.1."]}, "run_times": {"this_property": ["r²SCAN single point with band energies, 9 runs (11 atoms, 315 k-points): from 17 s (bands at 348 k-points) to 32 s (bands at 914 k-points) on 16 vCPUs, summing to 3.7 min.", "BoltzTraP2, band interpolation and Boltzmann transport, 4 runs (11 atoms, 5 bands): from 5 s (128 irreducible k-points) to 44 s (2,740 irreducible k-points) on 4 vCPUs (AMD EPYC), summing to 64 s.", "Together these used 63 vCPU-minutes."]}}